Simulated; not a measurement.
{"formula": "Ba2YPt4Sn3", "space_group": "P-4m2", "property": "electric field gradients and quadrupole couplings", "method": {"name": "r²SCAN", "program": "dft", "known_error": "These runs use's own PAW data, which differ from the ground state's."}, "notes": ["The gradients are for atoms at rest. Vzz is the tensor's principal value of largest size. A coupling is the size of eQVzz/h, for the isotope's tabulated quadrupole moment Q (Stone, IAEA, INDC(NDS)-0833, 2021). A site's number counts its element's sites in the structure's order.", "Spin–orbit coupling is left out, which can move the gradients at and beside Pt and Sn. In our tests it moved some heavy elements' by next to nothing, and Bi's in Bi₂Se₃ by over half."], "caution": "Some of these results are doubtful; see the notes after them.", "values": {"sites": {"Ba": {"Vzz_1e21_V_per_m2": 4.76, "asymmetry": 0.66, "isotope": "137Ba", "quadrupole_coupling_size_MHz": 27.2, "highest_NQR_line_MHz": 14.5}, "Y": {"Vzz_1e21_V_per_m2": 8.95, "asymmetry": 0.0}, "Pt1": {"Vzz_1e21_V_per_m2": 12.7, "asymmetry": 0.0, "Vzz_axis": "along c"}, "Pt2": {"Vzz_1e21_V_per_m2": 4.36, "asymmetry": 0.0, "Vzz_axis": "along c"}, "Pt3": {"Vzz_1e21_V_per_m2": 39.1, "asymmetry": 0.29, "Vzz_axis": "at right angles to c"}, "Sn1": {"Vzz_1e21_V_per_m2": 4.43, "asymmetry": 0.0}, "Sn2": {"Vzz_1e21_V_per_m2": -3.9, "asymmetry": 0.18}}}, "structure": {"cell": {"a": 4.741, "c": 11.102}, "sites": [["Ba", "2g", 0, 0.5, 0.2663], ["Y", "1a", 0, 0, 0], ["Pt", "1c", 0.5, 0.5, 0.5], ["Pt", "1d", 0, 0, 0.5], ["Pt", "2g", 0, 0.5, 0.8604], ["Sn", "1b", 0.5, 0.5, 0], ["Sn", "2g", 0, 0.5, 0.6168]], "relaxed_in": "r²SCAN", "starting_structure": "a calculated one from the Alexandria database"}, "ground_state": {"method": "r²SCAN", "program": "dft", "energy_above_hull_meV_per_atom": 76, "magnetic_order": "none"}, "notes_on_the_results": {"notes": ["By Löwdin's projections in the DFT code, Pt1's d orbitals hold 9.13 electrons, and dxy + dx²−y² − (dxz + dyz)/2 − dz² is −0.05, with z along the axis of Vzz; Pt2's d orbitals hold 9.13 electrons, and dxy + dx²−y² − (dxz + dyz)/2 − dz² is −0.02, with z along the axis of Vzz; Pt3's d orbitals hold 9.09 electrons, and dxy + dx²−y² − (dxz + dyz)/2 − dz² is 0.00, with z along the axis of Vzz. These counts move charge from anions to cations, so they compare only between sites with like neighbours, and to about 0.03 electron. A positive imbalance makes Vzz more positive, but uneven p orbitals, which aren't counted, often outweigh it.", "The gradient at Pt1, Pt2 and Pt3 is what is left of large parts that cancel.", "At Ba, Y, Sn1 and Sn2, a coarser mesh of k-points may change the gradient by up to a quarter, or by 0.04 × 10²¹ V/m² where it is small.", "We haven't compared a gradient at Pt1, Pt2 and Pt3 with measurement, so the known error doesn't cover it."]}, "run_times": {"this_property": ["r²SCAN single point with electric field gradients (10 atoms, 1,620 k-points): 92 s on 4 vCPUs (Intel Xeon).", "r²SCAN single point with electric field gradients on a coarser k-mesh as a check (10 atoms, 768 k-points): 49 s on 4 vCPUs (Intel Xeon).", "r²SCAN single point (10 atoms, 384 k-points): 53 s on 4 vCPUs (AMD EPYC).", "Together these used 13 vCPU-minutes."]}}